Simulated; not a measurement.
{"formula": "Y2MnCu3Ga4", "space_group": "P-4m2", "property": "orbital make-up of the electronic states", "method": {"name": "r²SCAN, with Löwdin's projections of the states", "program": "our DFT code", "known_error": "In our tests on 61 crystals, our DFT code and VASP agreed within 0.05 eV on a centre and 1 point on a share nine times in ten, but another choice of orbitals often changes a share by 10 to 60% of itself, and typically moves a centre by 0.1 eV, or by 0.3 for an early metal's d and 0.7 for a metal's p."}, "notes": ["Our DFT code projects the states on free atoms' orbitals, made orthogonal by Löwdin's method, and our own script averages over energy, so counts and shares are approximate.", "A shell's centre is the mean energy of the middle 80% of its filled states, over all its element's atoms, and its marks are the means around their 10% and 90% points. Its count includes its share of the bonds, so a formally empty shell has one too.", "Energies are from the Fermi level, and states are counted down to −12 eV, or −17 for Y 4d, Ga 4s and Ga 4p. A shell may have gaps between its marks, so its centre is a mean and needn't be a level. Weight in a distant band can pull a mark far out, and the centre too.", "Densities of states are of both spins, and are converged to about 5%, except beside narrow peaks and in dips. Those at the Fermi level are averaged over about 0.1 eV, so beside a steep edge they take in its tail.", "The rest of the states lies in shells that aren't named, such as most elements' outer s, or in no orbital, as between the atoms. Most metals' empty p shells aren't projected on, so their neighbours' counts and shares take in part of that weight.", "The d shell of Y is wide enough to take in part of the neighbours' states, so its weight in the filled states and at the Fermi level can be too high.", "The remaining notes are on the crystal's structure and ground state.", "r²SCAN can give a metal moments that are too large, or that the real one lacks, and can choose the wrong order."], "structure": {"cell": {"a": 4.048, "c": 10.489}, "sites": [["Y", "2g", 0, 0.5, 0.2551], ["Mn", "1a", 0, 0, 0], ["Cu", "1b", 0.5, 0.5, 0], ["Cu", "2g", 0, 0.5, 0.632], ["Ga", "1c", 0.5, 0.5, 0.5], ["Ga", "1d", 0, 0, 0.5], ["Ga", "2g", 0, 0.5, 0.8585]], "relaxed_in": "r²SCAN", "starting_structure": "a calculated one from the Alexandria database"}, "values": {"filled_shells": {"Y 4d": {"electrons_per_atom": 2.1, "centre_eV": -2.29, "lower_mark_eV": -6.6, "upper_mark_eV": -0.3}, "Mn 3d": {"electrons_per_atom": 5.5, "centre_eV": -2.98, "lower_mark_eV": -4.2, "upper_mark_eV": -1.0}, "Cu 3d": {"electrons_per_atom": 9.7, "centre_eV": -3.43, "lower_mark_eV": -4.2, "upper_mark_eV": -2.5}, "Ga 4s": {"electrons_per_atom": 1.2, "centre_eV": -6.65, "lower_mark_eV": -9.1, "upper_mark_eV": -2.1}, "Ga 4p": {"electrons_per_atom": 2.6, "centre_eV": -2.7, "lower_mark_eV": -6.5, "upper_mark_eV": -0.5}}, "states_at_the_fermi_level_per_eV_per_atom": 0.43, "mean_states_per_eV_per_atom_in_ranges_from_the_fermi_level": {"−1.5 to 0 eV": 0.56, "−0.3 to 0 eV": 0.46, "0 to 0.3 eV": 0.4, "0 to 1.5 eV": 0.4}, "shares_at_the_fermi_level_percent": {"Ga 4p": 38, "Y 4d": 32, "Mn 3d": 12, "Cu 3d": 8, "Ga 4s": 3, "the rest": 7}, "states_at_the_fermi_level_per_eV_per_atom_of_its_element": {"Y 4d": 0.69, "Mn 3d": 0.54, "Cu 3d": 0.12, "Ga 4s": 0.029, "Ga 4p": 0.41}}, "ground_state": {"method": "r²SCAN", "program": "our DFT code", "energy_above_hull_meV_per_atom": 25, "magnetic_order": "antiferromagnetic"}, "notes_on_the_results": {"notes": ["Within 1.5 eV of the Fermi level the density of states, per eV and atom and averaged over about 0.1 eV, is highest (0.64) at −0.90 eV. Within 1.5 eV of the Fermi level it is lowest (0.24) at the upper end of that range."]}, "run_times": {"this_property": ["Our DFT code, r²SCAN single point with density of states (20 atoms, 243 k-points, 1,024-point k-mesh for the density of states, spin-polarised): 4.8 min on 16 vCPUs (AMD EPYC)."]}}